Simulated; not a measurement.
{"formula": "Ba3GeAs4", "space_group": "Pnma", "property": "electric field gradients and quadrupole couplings", "method": {"name": "r²SCAN+rVV10", "program": "dft", "known_error": "In our tests on 74 crystals, 83 quadrupole couplings of various elements lay typically 10% from the measured ones, and within 25% four times in five, though small ones can be far off."}, "notes": ["The gradients are for atoms at rest. Vzz is the tensor's principal value of largest size. A coupling is the size of eQVzz/h, for the isotope's tabulated quadrupole moment Q (Stone, IAEA, INDC(NDS)-0833, 2021). A site's number counts its element's sites in the structure's order."], "caution": "Some of these results are doubtful; see the notes after them.", "values": {"sites": {"Ba1": {"Vzz_1e21_V_per_m2": -7.12, "asymmetry": 0.42, "isotope": "137Ba", "quadrupole_coupling_size_MHz": 40.6, "highest_NQR_line_MHz": 20.9}, "Ba2": {"Vzz_1e21_V_per_m2": 11.3, "asymmetry": 0.41, "isotope": "137Ba", "quadrupole_coupling_size_MHz": 64.3, "highest_NQR_line_MHz": 33.0}, "Ge": {"Vzz_1e21_V_per_m2": -5.96, "asymmetry": 0.86, "isotope": "73Ge", "quadrupole_coupling_size_MHz": 28.2, "highest_NQR_line_MHz": 4.41}, "As1": {"Vzz_1e21_V_per_m2": 20.3, "asymmetry": 0.27, "Vzz_axis": "towards a neighbouring Ge", "isotope": "75As", "quadrupole_coupling_size_MHz": 153, "highest_NQR_line_MHz": 77.3}, "As2": {"Vzz_1e21_V_per_m2": 21.6, "asymmetry": 0.23, "Vzz_axis": "towards a neighbouring Ge", "isotope": "75As", "quadrupole_coupling_size_MHz": 163, "highest_NQR_line_MHz": 82.0}, "As3": {"Vzz_1e21_V_per_m2": -22.7, "asymmetry": 0.99, "isotope": "75As", "quadrupole_coupling_size_MHz": 171, "highest_NQR_line_MHz": 98.5}}}, "structure": {"cell": {"a": 8.647, "b": 11.055, "c": 10.104}, "sites": [["Ba", "4c", 0.1603, 0.25, 0.0914], ["Ba", "8d", 0.0346, 0.5487, 0.3138], ["Ge", "4c", 0.2715, 0.25, 0.5531], ["As", "4c", 0.043, 0.25, 0.4144], ["As", "4c", 0.2071, 0.25, 0.7818], ["As", "8d", 0.1311, 0.5452, 0.9702]], "relaxed_in": "r²SCAN+rVV10", "starting_structure": "a calculated one from the Alexandria database"}, "ground_state": {"method": "r²SCAN+rVV10", "program": "dft", "energy_above_hull_meV_per_atom": 16, "magnetic_order": "none"}, "notes_on_the_results": {"notes": ["By Löwdin's projections, As1's p orbital along the axis of Vzz holds 1.04 electrons, and the two across it 1.42 each on average; As2's p orbital along the axis of Vzz holds 1.05 electrons, and the two across it 1.38 each on average; As3's p orbital along the axis of Vzz holds 1.46 electrons, and the two across it 1.07 each on average. These counts move charge from anions to cations, so they compare only between sites with like neighbours, and to about 0.03 electron. In our tests such counts followed large changes of a gradient, but not always those of about 10%.", "Where the asymmetry is near 1, Vzz's sign and axis say little.", "The remaining notes are on the crystal's structure and ground state.", "At its size, the gap in r²SCAN+rVV10 is typically 20 to 40% too narrow, by our tests, and can be under half the real one."]}, "run_times": {"this_property": ["r²SCAN+rVV10 single point with electric field gradients (32 atoms, 54 k-points): 38 s on 16 vCPUs (AMD EPYC).", "r²SCAN+rVV10 single point (32 atoms, 54 k-points): 50 s on 16 vCPUs (AMD EPYC).", "Together these used 23 vCPU-minutes."]}}